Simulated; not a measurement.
{"formula": "RbSrInCl6", "space_group": "P-31c", "property": "refractive index and optical absorption", "method": {"name": "r²SCAN+rVV10 by independent particles, moved to HSE06's gap, without excitons, local fields, phonons or spin–orbit coupling", "program": "dft", "known_error": "In our tests on 54 crystals with direct gaps over 1.2 eV, it missed the refractive index measured below the gap by 3% on average, while Abbe numbers were about a quarter too high, and absorption near the edge was often only half the measured."}, "notes": ["The onsets rest on HSE06's gap, which is too narrow in such halides, and leave out excitons, which lower a real edge and so take back part of that error. In our tests on five, that gap lay from 1.5 eV under the measured edge of absorption to 0.3 above it.", "The remaining notes are on the crystal's structure and ground state.", "The gap of a halide in r²SCAN+rVV10 is typically 25 to 35% too narrow, by our tests."], "values": {"refractive_index_at_long_wavelengths": 1.63, "electronic_permittivity": 2.67, "refractive_index_at_589_nm": 1.66, "refractive_index_at_589_nm_by_polarisation": {"across c": 1.66, "along c": 1.65}, "birefringence_at_long_wavelengths": 0.015, "birefringence_at_589_nm": 0.016, "abbe_number": 41, "onset_of_direct_absorption_at_1_per_μm_eV": 5.5, "onset_above_band_gap_eV": 0.16, "onset_of_direct_absorption_at_10_per_μm_eV": 5.74, "direct_absorption_at_589_nm_per_μm": 0, "efficiency_of_an_ideal_solar_cell_0.5_μm_thick_by_direct_absorption_percent": 0.0}, "structure": {"cell": {"a": 7.173, "c": 13.161}, "sites": [["Rb", "2b", 0, 0, 0], ["Sr", "2c", "1/3", "2/3", 0.25], ["In", "2d", "2/3", "1/3", 0.25], ["Cl", "12i", 0.0374, 0.3901, 0.6375]], "relaxed_in": "r²SCAN+rVV10", "starting_structure": "a calculated one from the Alexandria database"}, "ground_state": {"method": "r²SCAN+rVV10", "program": "dft", "energy_above_hull_meV_per_atom": 52, "magnetic_order": "none"}, "notes_on_the_results": {"notes": ["Every transition is moved up by 0.87 eV, which makes the least direct gap 5.37 eV, as in HSE06. The band gap in HSE06 is 5.34 eV, and without phonons nothing is absorbed between the two.", "The transition across r²SCAN+rVV10's least direct gap, at Γ, is forbidden or nearly so: its Kane energy 2|p|²/m is under 0.01 eV. The first transition at that point whose mean Kane energy is 1 eV or more lies 0.22 eV higher.", "Some polarisation reaches 1 per μm at 5.43 eV, and at 5.58 eV all of them do, a spread of 0.15 eV. By axis, it is first reached at 5.58 eV across c and 5.43 eV along c.", "Up to 12 eV, the mean ε₂, smoothed by 0.1 eV, has peaks of 1.3 at 6.1 eV, 5.3 at 7.8 eV, 4.8 at 9.4 eV and 3.0 at 10.8 eV."]}, "run_times": {"this_property": ["HSE06 single point with band energies (18 atoms, 12 k-points, bands at 3 k-points): 80 s on 16 vCPUs (Intel Xeon).", "r²SCAN+rVV10 single point with independent-particle optics (18 atoms, 48 k-points, 185 bands, k·p interpolation between the k-points): 51 s on 4 vCPUs (AMD EPYC).", "r²SCAN+rVV10 single point with independent-particle optics (18 atoms, 48 k-points, 1 k-point for the optics, 65 empty bands): 69 s on 4 vCPUs (Intel Xeon).", "Together these used 29 vCPU-minutes."]}}